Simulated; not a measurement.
{"formula": "ReSi2O3(PO4)3", "space_group": "P-1", "property": "spin–orbit splittings at the band edges", "method": {"name": "r²SCAN with spin–orbit coupling", "program": "dft", "known_error": "In our tests on 11 semiconductors with no atom heavier than tellurium, r²SCAN's split-off energies were typically 5% under the measured ones (in Carrier and Wei, arXiv:cond-mat/0403409), while its gaps are usually too narrow, and its spin splittings have had only one test against measurement (Sakano et al., arXiv:1205.3005)."}, "notes": ["The bands, and so the gap, were made self-consistent with spin–orbit coupling, with no atom moved.", "The crystal has an inversion, which with time reversal keeps every level twofold, so no band's spins are split.", "Coordinates of k are in the reciprocal axes of the conventional cell.", "The remaining notes are on the crystal's structure and ground state.", "The gap in r²SCAN is typically 20 to 30% too narrow, by our tests."], "structure": {"cell": {"a": 7.896, "b": 7.896, "c": 10.906, "alpha": 73.05, "beta": 84.97, "gamma": 60.1}, "sites": [["Re", "2i", 0.2294, 0.9707, 0.9245], ["Si", "2i", 0.1615, 0.179, 0.4735], ["Si", "2i", 0.4841, 0.5685, 0.3472], ["P", "2i", 0.0847, 0.6218, 0.3272], ["P", "2i", 0.1646, 0.8175, 0.674], ["P", "2i", 0.4768, 0.0685, 0.6715], ["O", "1a", 0, 0, 0], ["O", "1h", 0.5, 0.5, 0.5], ["O", "2i", 0.0283, 0.1432, 0.3748], ["O", "2i", 0.0391, 0.7362, 0.4285], ["O", "2i", 0.0439, 0.2517, 0.7953], ["O", "2i", 0.0749, 0.4279, 0.3772], ["O", "2i", 0.1374, 0.8744, 0.7973], ["O", "2i", 0.2561, 0.9219, 0.572], ["O", "2i", 0.2798, 0.0983, 0.0021], ["O", "2i", 0.3009, 0.5665, 0.2933], ["O", "2i", 0.3029, 0.2157, 0.5735], ["O", "2i", 0.3164, 0.5824, 0.7061], ["O", "2i", 0.3596, 0.097, 0.3767], ["O", "2i", 0.3773, 0.726, 0.009], ["O", "2i", 0.4221, 0.9636, 0.7968], ["O", "2i", 0.4506, 0.7988, 0.2925]], "relaxed_in": "r²SCAN", "starting_structure": "a calculated one from the Materials Project"}, "values": {"r²SCAN_gap_without_the_coupling_eV": 2.62, "r²SCAN_gap_with_the_coupling_eV": 2.54, "valence_top_at": "zone-boundary point k = (0, 0, 0.5)", "conduction_bottom_at": "zone-boundary point k = (0, 0.5, 0.5)", "valence_spin_splitting_meV": 0, "valence_spin_splitting_coefficient_α_eV_Å": 0, "conduction_spin_splitting_meV": 0, "conduction_spin_splitting_coefficient_α_eV_Å": 0}, "ground_state": {"method": "r²SCAN", "program": "dft", "energy_above_hull_meV_per_atom": 0, "magnetic_order": "none"}, "notes_on_the_results": {"notes": ["Without the coupling, neither edge is a threefold level that lies clear of the other bands, so no split-off energy is given."]}, "run_times": {"this_property": ["r²SCAN+SOC single point with band energies (42 atoms, 18 k-points, with a search for the band edges over many further k-points): 44 s on 16 vCPUs (AMD EPYC)."]}}